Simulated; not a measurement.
{"formula": "Cs3NpO4(OH)2·3H2O", "space_group": "C2/c", "property": "refractive index and optical absorption", "method": {"name": "r²SCAN with spin–orbit coupling, by independent particles, with the shift that would give HSE06's gap without the coupling, and without excitons, local fields or phonons", "program": "dft", "known_error": "In our tests it missed 15 measured gaps of compounds of Tl, Pb or Bi by 0.4 eV on average, mostly too low, and eight refractive indices were 4% too high."}, "notes": ["Each transition is smeared by 0.1 eV, which limits how well an onset is placed.", "The remaining notes are on the crystal's structure and ground state.", "Where empty 5f levels set the gap, that in r²SCAN can be far narrower than a hybrid functional's, and we haven't tested it against measurement.", "With spin–orbit coupling a gap in r²SCAN is usually too narrow, so it needn't be nearer the real one than the gap without."], "caution": "Some of these results are doubtful; see the notes after them.", "values": {"refractive_index_at_long_wavelengths": 1.67, "electronic_permittivity": 2.8, "refractive_index_at_589_nm": 1.7, "refractive_index_at_589_nm_by_polarisation": {"at 6° from a": 1.62, "along b": 1.71, "nearly perpendicular to the ab plane": 1.76}, "birefringence_at_long_wavelengths": 0.123, "birefringence_at_589_nm": 0.133, "abbe_number": 38, "onset_of_direct_absorption_at_1_per_μm_eV": 3.86, "onset_above_band_gap_eV": 0.4, "onset_of_direct_absorption_at_10_per_μm_eV": 4.79, "direct_absorption_at_589_nm_per_μm": 0, "efficiency_of_an_ideal_solar_cell_0.5_μm_thick_by_direct_absorption_percent": 0.2}, "structure": {"cell": {"a": 12.582, "b": 11.5, "c": 8.035, "beta": 92.24}, "sites": [["Cs", "4e", 0, 0.0633, 0.25], ["Cs", "8f", 0.1993, 0.4089, 0.4539], ["Np", "4c", 0.25, 0.25, 0], ["O", "4e", 0, 0.5193, 0.25], ["O", "8f", 0.0715, 0.1839, 0.5817], ["O", "8f", 0.0784, 0.3436, 0.9929], ["O", "8f", 0.186, 0.1238, 0.8817], ["O", "8f", 0.2215, 0.1797, 0.2037], ["H", "8f", 0.0139, 0.2424, 0.5647], ["H", "8f", 0.0303, 0.4275, 0.838], ["H", "8f", 0.0592, 0.385, 0.0921], ["H", "8f", 0.097, 0.186, 0.6975]], "relaxed_in": "r²SCAN", "starting_structure": "a calculated one from the Materials Project"}, "ground_state": {"method": "r²SCAN", "program": "dft", "energy_above_hull_meV_per_atom": 0, "magnetic_order": "none"}, "notes_on_the_results": {"notes": ["Every transition is moved up by 1.91 eV, which without the coupling would make the least direct gap 3.83 eV, as in HSE06. The coupling narrows r²SCAN's least direct gap by 0.36 eV, to 1.56 eV, which the shift makes 3.47 eV. It narrows r²SCAN's band gap by 0.37 eV, and the same change turns the 3.83 eV in HSE06 into 3.47 eV.", "Direct absorption that is under 1 per μm, but can still matter in a thick piece, begins at the least direct gap of 3.47 eV.", "The polarisations' onsets lie close together: their spread, from where one reaches 1 per μm to where all do, is 0.07 eV.", "Up to 10 eV, the mean ε₂, smoothed by 0.1 eV, has 5 peaks, of which the lowest in energy and the most prominent are 0.34 at 4.0 eV, 1.1 at 5.1 eV, 2.3 at 7.9 eV and 2.3 at 9.6 eV.", "Without the coupling, by the same functional and shift, absorption would reach 1 per μm at 4.64 eV, which is 0.81 eV above its band gap of 3.83 eV; the index at 589 nm would be 1.70; the Abbe number would be 39.5; a film's efficiency would be 0.0%.", "With an empty 5f shell, the real absorption can begin far under HSE06's gap. UO₃'s begins about 1 eV under it (Wei et al., Chem. Sci. 16, 6744, 2025), and uranyl salts absorb from 2.5 eV (Skrodzki et al., Sci. Rep. 8, 11629, 2018), though our HSE06 gives UO₂F₂ a gap of 5.0 eV. The shift exceeds the unshifted direct gap with the coupling, so the strength of the absorption near the edge is uncertain. r²SCAN misplaces the f levels of Np, so the transitions from or to them are unreliable."]}, "run_times": {"this_property": ["r²SCAN single point (42 atoms, 16 k-points): 27 s on 4 vCPUs (AMD EPYC).", "HSE06 single point (42 atoms, 16 k-points): 1.8 min on 32 vCPUs (AMD EPYC).", "r²SCAN+SOC single point with band energies (42 atoms, 16 k-points, with a search for the band edges over many further k-points): 20 min on 16 vCPUs (AMD EPYC).", "r²SCAN+SOC single point with independent-particle optics (42 atoms, 36 k-points, 288-point k-mesh for the optics, 298 empty bands): 55 min on 32 vCPUs (AMD EPYC).", "r²SCAN single point with independent-particle optics, 2 runs (42 atoms, 149 empty bands): 3.3 min (36 k-points, 288-point k-mesh for the optics) and 6.0 min (30 k-points, k·p interpolation between the k-points) on 16 vCPUs (AMD EPYC).", "Together these used 38 vCPU-hours."]}}